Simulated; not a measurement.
{"material": "amorphous Y₂O₃", "defect": "Cr in place of Y", "method": "These results are calculated by density functional theory, in the hybrid HSE06 unless a key names another functional. The film is modelled by 6 periodic cells, with no surface, which were chosen from 12 for a low energy and a wide gap. First the learned potential PET-MAD-S 1.6 quenched them from the melt at about 600 K/ps, with springs to keep hot anions from pairing. r²SCAN then aged each by keeping whichever of over 100 local disturbances lowered it, and r²SCAN+rVV10 relaxed it to zero stress. Plain r²SCAN then relaxed its atoms once more. Each site is a random Y atom of a cell. The film only relaxes about the defect, and isn't melted or annealed with it, so an impurity that was there during growth may be bonded otherwise. Our plane-wave PAW DFT code relaxed each charge at fixed volume and spin, first in r²SCAN (500 eV) from distorted starts and from the neighbouring charges' structures, and then in HSE06 (450 eV) from the best of those, at the k-point (¼, ¼, ¼), with Γ too for the band edges. Spin–orbit coupling and zero-point motion are left out. Charged cells have Kumagai and Oba's correction, and vertical levels that of Gake et al., both in our own code, with the film's dielectric constants from perturbation theory in r²SCAN, at Γ in one to three of its cells.", "known_error": "In our tests, mostly on vacancies, H and main-group guests in oxides and nitrides, a site's thermodynamic level in HSE06 moved by 0.05 eV in VASP at the same structures (root mean square), by 0.2 in a cell four times as large, and by 0.2 with 60% more starts, which moved a mean of six sites by 0.1. Most hardly moved, and a few by 1 eV or more. Those starts moved HSE06's vertical levels by 0.4 eV, and formation energies in both HSE06 and r²SCAN by 0.2, apart from two sites in Si₃N₄. Where we compared them, HSE06's gaps of such cells lay from about 1.5 eV under measured ones (SiO₂ and AlN) to about 1 over (Nb₂O₅), so whether a level near an edge is in a real film's gap isn't settled.", "check_against_measurements": "In HSE06, eleven vertical levels in amorphous oxides were 0.9 eV from measured absorption, photoemission and detrapping energies (root mean square), which misses our bar of 0.6, though an absorption also has the attraction that these leave out. The error in a change was 1.2 eV, against 2.1 for predicting none. HSE06's thermodynamic levels in two silicate glasses failed against redox potentials in melts: under 80% of pairs were in order, and changes were worse than predicting none. A melt compensates each charge and these cells don't, and the errors follow the defect's charge, by about 1 eV for each unit.", "definitions": "A level is the Fermi level at which two relaxed charges are equal in energy, whatever barrier lies between them. A vertical level keeps the atoms of its first charge, and has no attraction between electron and hole. Each method's edges are its own highest filled and lowest empty levels of the same cell with nothing added. They can be tail states, and they and the film's own traps can lie on the miscoordinated atoms that a fast quench leaves. U is the level at which a charge gains an electron less that at which it loses one. It is given only at sites where every carrier is on or beside the defect, and the spin on the Cr changes in both steps with no bond between anions made or broken, so its mean needn't be the difference of the mean levels. A carrier counts as spread if under about half of it lies in a sphere of 15 atoms' volume. So small a cell can't hold a shallow, hydrogen-like state. A state with no unpaired electron is spin-restricted. Each method has its own state of each charge, which is the lowest that it found, except that one with a spread carrier has to be 0.7 eV lower to count, and one with a carrier trapped elsewhere 0.5 eV. Charges that weren't tried can be lower, as the film itself can trap further carriers. A bond is any contact within 0.45 Å of the covalent radii's sum that no third atom bridges at over 80°. Formation energies have the Fermi level at the method's own valence edge, and exchange atoms with bcc Cr and hcp Y. They leave out what the glass itself gained, where undoing the defect shows a gain. If the Cr held all the change, its formal valence would be the charge plus 3. An atom's spin or share is that in its Voronoi cell.", "charges_tried": ["+3", "+2", "+1", "0", "−1"], "site": "1 of 6", "place_angstrom": [3.28, 9.46, 7.07], "bonds_of_the_Y_that_was_there_in_r2scan": "O at 2.18, O at 2.19, O at 2.25, O at 2.34, O at 2.37, O at 2.37 Å", "the_host_cells_atoms_by_number_of_bonds_in_r2scan": {"O": {"3": 5, "4": 50, "5": 8}, "Y": {"5": 7, "6": 25, "7": 10}}, "structure_before_relaxing_made_from_the_r2scan_host": {"lattice_angstrom": [[11.447, -0.63, -0.244], [-0.638, 11.466, -0.022], [-0.244, -0.023, 11.673]], "positions_angstrom": {"O1": [-1.3, 8.05, 9.41], "O2": [4.0, 6.81, 1.07], "O3": [8.8, 2.86, 5.85], "O4": [5.78, 7.63, 10.73], "O5": [1.81, 8.59, 10.9], "O6": [0.43, 0.44, 5.36], "O7": [6.65, 5.48, 5.06], "O8": [5.07, 10.52, 9.45], "O9": [8.83, 3.55, 8.6], "O10": [-0.7, 9.16, 1.56], "O11": [3.19, 5.46, 10.07], "O12": [2.24, 10.98, 5.9], "O13": [8.28, -0.29, 6.14], "O14": [6.26, 0.09, 3.66], "O15": [3.52, 0.38, 0.17], "O16": [0.03, 3.44, 5.48], "O17": [-0.06, -0.43, 8.0], "O18": [3.64, 8.21, 5.31], "O19": [1.57, 3.21, 3.0], "O20": [1.84, 8.87, 2.62], "O21": [0.8, 0.23, 2.47], "O22": [4.72, 2.77, 2.0], "O23": [3.01, 5.08, 6.77], "O24": [7.94, 8.95, 0.89], "O25": [8.37, 0.71, 9.54], "O26": [5.53, 4.9, 7.53], "O27": [2.99, 2.26, 8.83], "O28": [9.39, 0.52, 3.33], "O29": [6.64, 1.1, 11.92], "O30": [5.51, 8.12, 3.34], "O31": [0.7, 2.22, -0.08], "O32": [1.08, 6.11, 1.84], "O33": [-0.35, 8.97, 4.67], "O34": [5.81, 2.56, 5.43], "O35": [0.27, 5.18, 10.81], "O36": [4.89, 10.85, 6.35], "O37": [9.27, 5.97, 3.02], "O38": [9.59, -0.06, 0.45], "O39": [6.35, 5.49, 1.85], "O40": [11.61, 1.63, 8.48], "O41": [9.11, 3.28, -0.02], "O42": [0.09, 5.55, 8.01], "O43": [2.23, 10.83, 8.69], "O44": [5.15, 9.82, 0.6], "O45": [5.81, 1.82, 8.56], "O46": [5.98, 4.23, 10.79], "O47": [6.59, 8.0, 6.32], "O48": [10.36, 3.0, 2.43], "O49": [-0.21, 10.53, -0.76], "O50": [1.36, 8.22, 7.58], "O51": [3.91, 5.42, 4.12], "O52": [2.92, 2.34, 5.83], "O53": [8.22, 9.22, 4.02], "O54": [7.69, 6.01, 8.68], "O55": [8.14, 9.51, 9.65], "O56": [3.49, 0.3, 3.05], "O57": [7.76, 3.11, 3.06], "O58": [9.33, 6.18, -0.13], "O59": [0.42, 6.11, 4.71], "O60": [4.09, 7.62, 8.34], "O61": [9.28, 5.51, 5.91], "O62": [2.62, 3.92, 0.46], "O63": [9.37, 8.07, 6.42], "Y64": [1.16, 10.48, 4.11], "Y65": [1.22, 10.2, 0.86], "Y66": [7.77, 1.39, 4.68], "Y67": [0.34, 4.14, 1.16], "Y68": [1.62, 0.89, 7.28], "Y69": [4.86, 6.48, 6.02], "Y70": [6.36, 11.52, 7.91], "Y71": [11.13, 6.74, 6.16], "Y72": [5.57, 5.92, 9.46], "Y73": [9.8, 5.29, 9.64], "Y74": [4.41, 0.82, 4.96], "Y75": [7.59, 4.46, 6.9], "Y76": [2.62, 1.95, 1.62], "Y77": [8.35, 4.93, 1.28], "Y78": [1.99, 4.41, 4.89], "Y79": [5.32, 0.27, 1.66], "Y80": [4.69, 4.58, 0.61], "Y81": [-2.12, 10.66, 2.46], "Y82": [8.75, 1.7, 1.48], "Y83": [0.02, 1.93, 3.84], "Y84": [0.39, 9.52, 9.13], "Y85": [10.55, 3.02, 7.24], "Y86": [8.13, 7.09, 4.72], "Y87": [9.85, 4.14, 4.25], "Y88": [2.1, 6.53, 0.02], "Y89": [10.53, 0.22, 10.05], "Y90": [3.43, 7.42, 3.22], "Y91": [7.4, 2.61, 10.11], "Y92": [9.57, 10.1, 5.76], "Y93": [6.12, 7.79, 1.3], "Y94": [7.08, 10.56, -0.57], "Y95": [2.21, 6.3, 8.28], "Y96": [4.32, 3.16, 7.29], "Y97": [4.16, 0.7, 9.82], "Y98": [1.54, 3.42, 10.1], "Y99": [4.05, 8.82, 10.4], "Y100": [8.08, 8.0, 8.1], "Y101": [6.09, 9.63, 4.83], "Y102": [5.78, 4.07, 3.63], "Y103": [9.33, 8.27, 11.15], "Y104": [-0.12, 7.55, 2.96], "Cr105": [3.28, 9.46, 7.07]}}, "gap_in_hse06_ev": 5.4, "gap_in_r2scan_ev": 4.39, "levels": [{"charges": "+3/+2", "above_valence_edge_in_hse06_ev": 1.23, "below_conduction_edge_in_hse06_ev": 4.17, "above_valence_edge_in_r2scan_ev": 0.22}, {"charges": "+2/+1", "above_valence_edge_in_hse06_ev": 1.13, "below_conduction_edge_in_hse06_ev": 4.28, "above_valence_edge_in_r2scan_ev": 0.86}, {"charges": "+1/0", "above_valence_edge_in_hse06_ev": 1.62, "below_conduction_edge_in_hse06_ev": 3.79, "above_valence_edge_in_r2scan_ev": 1.2}, {"charges": "0/−1", "above_valence_edge_in_hse06_ev": 4.05, "below_conduction_edge_in_hse06_ev": 1.36, "above_valence_edge_in_r2scan_ev": 3.63}, {"charges": "+3/+1", "above_valence_edge_in_hse06_ev": 1.18, "below_conduction_edge_in_hse06_ev": 4.23, "above_valence_edge_in_r2scan_ev": 0.54}], "vertical_levels": [{"from_charge": "+3", "to_charge": "+2", "above_valence_edge_in_hse06_ev": 2.95, "below_conduction_edge_in_hse06_ev": 2.45}, {"from_charge": "+2", "to_charge": "+1", "above_valence_edge_in_hse06_ev": 2.35, "below_conduction_edge_in_hse06_ev": 3.05}, {"from_charge": "+1", "to_charge": "+2", "above_valence_edge_in_hse06_ev": -0.03, "below_conduction_edge_in_hse06_ev": 5.43, "notes_on_hse06": ["Here it lies within the valence band."]}, {"from_charge": "+1", "to_charge": "0", "above_valence_edge_in_hse06_ev": 3.4, "below_conduction_edge_in_hse06_ev": 2.01}, {"from_charge": "0", "to_charge": "+1", "above_valence_edge_in_hse06_ev": 0.26, "below_conduction_edge_in_hse06_ev": 5.15}, {"from_charge": "−1", "to_charge": "0", "above_valence_edge_in_hse06_ev": 1.86, "below_conduction_edge_in_hse06_ev": 3.55}], "u_by_charge_in_hse06_ev": {"+1": 0.49, "0": 2.43}, "states_in_hse06": [{"charge": "+3", "unpaired_electrons": 2, "lowest_of_the_charges_tried_at_fermi_levels": "below 1.18 eV", "formation_energy_in_r2scan_ev": 1.89, "correction_included_in_hse06_ev": 0.48, "bonds_of_the_added_Cr": "O at 1.70, O at 1.81, O at 1.91, O at 1.95, O at 2.08 Å", "new_bonds_between_anions": ["O18–O60 at 1.44 Å"], "atoms_with_most_spin": [{"atom": "Cr105", "spin": 1.95}], "other_minima": [{"uncorrected_energy_over_this_in_hse06_ev": 0.86, "unpaired_electrons": 0}], "unpaired_electrons_tried_in_either_method": [0, 2], "starts": {"HSE06": 2, "r²SCAN": 15}, "largest_force_ev_per_angstrom": 0.031, "relaxed_positions_of_atoms_that_moved_over_0.15_angstrom": {"O1": [-1.28, 8.16, 9.27], "O2": [3.79, 6.9, 1.19], "O3": [8.75, 2.73, 5.94], "O4": [5.53, 7.32, 11.15], "O6": [0.65, 0.51, 5.38], "O7": [6.81, 5.29, 4.96], "O8": [4.98, 10.49, 9.79], "O10": [-0.79, 9.16, 1.3], "O11": [3.09, 5.56, 10.02], "O12": [2.38, 10.3, 5.7], "O13": [8.17, -0.64, 6.24], "O14": [6.16, -0.05, 3.87], "O16": [-0.02, 3.57, 5.4], "O17": [-0.04, -0.44, 7.84], "O18": [4.0, 8.02, 7.19], "O20": [1.66, 8.93, 2.56], "O21": [0.88, 0.31, 2.33], "O22": [4.76, 2.83, 1.86], "O23": [3.15, 5.05, 6.73], "O24": [7.84, 8.85, 0.78], "O28": [9.44, 0.25, 3.58], "O29": [6.63, 1.04, 12.06], "O30": [4.66, 7.94, 4.11], "O33": [-0.9, 9.48, 4.08], "O34": [5.75, 2.42, 5.49], "O36": [4.65, 10.63, 6.69], "O37": [9.29, 5.8, 2.9], "O39": [6.28, 5.54, 1.98], "O42": [0.29, 5.66, 7.96], "O43": [2.34, 10.83, 8.4], "O44": [5.16, 9.79, 0.91], "O45": [5.83, 1.71, 8.7], "O46": [6.21, 4.38, 10.91], "O47": [6.74, 7.76, 6.19], "O48": [10.36, 2.81, 2.45], "O49": [-0.29, 10.66, -0.93], "O50": [1.47, 8.39, 7.51], "O51": [3.91, 5.2, 4.08], "O52": [2.93, 2.2, 6.01], "O53": [7.47, 8.71, 3.49], "O54": [7.82, 6.13, 8.56], "O55": [7.7, 9.43, 9.44], "O56": [3.48, 0.48, 3.18], "O57": [7.73, 2.82, 3.21], "O58": [9.27, 6.25, -0.33], "O59": [1.03, 6.61, 4.65], "O60": [4.3, 7.75, 8.58], "O61": [9.49, 5.35, 5.88], "O63": [9.57, 8.05, 6.13], "Y64": [1.11, 10.55, 3.92], "Y65": [1.08, 10.27, 0.74], "Y66": [7.73, 1.19, 4.84], "Y68": [1.51, 1.08, 7.4], "Y69": [4.99, 6.29, 5.75], "Y70": [6.39, 11.18, 8.17], "Y71": [11.28, 6.61, 6.15], "Y72": [5.86, 6.01, 9.5], "Y73": [9.86, 5.39, 9.55], "Y74": [4.39, 0.7, 5.11], "Y77": [8.17, 5.04, 0.97], "Y80": [4.68, 4.81, 0.58], "Y81": [-2.25, 10.47, 2.48], "Y85": [10.57, 3.16, 7.17], "Y86": [8.23, 6.99, 4.62], "Y87": [9.53, 3.92, 4.14], "Y89": [10.53, 0.44, 10.23], "Y90": [2.87, 7.1, 3.17], "Y92": [9.7, 10.18, 5.65], "Y93": [6.04, 7.88, 1.73], "Y94": [7.03, 10.56, -0.42], "Y95": [2.42, 6.42, 8.15], "Y98": [1.57, 3.57, 10.09], "Y99": [4.03, 8.79, 10.81], "Y100": [8.23, 8.07, 7.84], "Y101": [5.97, 9.47, 4.98], "Y102": [5.76, 3.88, 3.56], "Y103": [9.18, 8.35, 10.97], "Y104": [-0.29, 7.65, 2.78], "Cr105": [3.04, 9.71, 7.15]}}, {"charge": "+2", "unpaired_electrons": 1, "carriers": "on or beside the defect", "formation_energy_in_r2scan_ev": 2.12, "correction_included_in_hse06_ev": 0.15, "bonds_of_the_added_Cr": "O at 1.61, O at 1.81, O at 1.82, O at 1.86, O at 1.99 Å", "atoms_with_most_spin": [{"atom": "Cr105", "spin": 1.07}, {"atom": "O18", "spin": -0.1, "from_the_added_atom_angstrom": 1.6, "bonds": "Cr at 1.61, Y at 2.47, Y at 2.65 Å"}], "other_minima": [{"uncorrected_energy_over_this_in_hse06_ev": 1.28, "unpaired_electrons": 1}], "unpaired_electrons_tried_in_either_method": [1, 3], "starts": {"HSE06": 3, "r²SCAN": 17}, "largest_force_ev_per_angstrom": 0.022, "relaxed_positions_of_atoms_that_moved_over_0.15_angstrom": {"O2": [3.91, 6.71, 1.17], "O4": [5.55, 7.55, 10.84], "O7": [6.83, 5.32, 4.98], "O8": [5.03, 10.67, 9.74], "O11": [3.24, 5.72, 9.94], "O12": [2.25, 10.61, 6.05], "O13": [8.12, -0.47, 6.23], "O14": [6.18, -0.05, 3.87], "O16": [0.0, 3.6, 5.39], "O18": [3.45, 8.18, 5.57], "O23": [3.15, 5.13, 6.72], "O27": [3.06, 2.45, 8.95], "O28": [9.44, 0.44, 3.46], "O29": [6.67, 1.01, 12.14], "O30": [5.18, 7.96, 3.57], "O33": [-0.51, 9.04, 4.49], "O36": [4.64, 10.37, 6.59], "O42": [0.25, 5.7, 7.94], "O43": [2.05, 11.09, 8.83], "O44": [5.09, 9.77, 0.76], "O47": [6.66, 7.8, 6.27], "O50": [1.45, 8.45, 7.37], "O51": [3.98, 5.26, 4.09], "O52": [2.94, 2.18, 6.02], "O53": [8.09, 9.12, 4.01], "O55": [7.87, 9.43, 9.61], "O56": [3.48, 0.4, 3.24], "O57": [7.78, 2.94, 3.15], "O59": [1.07, 6.47, 4.62], "O60": [3.81, 8.29, 8.2], "O61": [9.48, 5.42, 5.87], "Y66": [7.75, 1.26, 4.79], "Y69": [5.04, 6.31, 5.79], "Y70": [6.31, 11.34, 8.11], "Y71": [11.26, 6.76, 6.0], "Y72": [5.73, 5.9, 9.52], "Y74": [4.4, 0.68, 5.15], "Y77": [8.31, 4.98, 1.15], "Y85": [10.61, 3.17, 7.18], "Y86": [8.27, 7.04, 4.7], "Y87": [9.59, 3.95, 4.16], "Y90": [3.09, 7.16, 3.15], "Y93": [5.94, 7.8, 1.45], "Y94": [7.03, 10.54, -0.41], "Y95": [2.32, 6.45, 8.13], "Y101": [6.09, 9.5, 4.9], "Y102": [5.81, 3.9, 3.6], "Cr105": [3.18, 9.22, 6.76]}}, {"charge": "+1", "unpaired_electrons": 2, "carriers": "on or beside the defect", "lowest_of_the_charges_tried_at_fermi_levels": "above 1.18 eV and below 1.62 eV", "formation_energy_in_r2scan_ev": 2.97, "correction_included_in_hse06_ev": -0.01, "bonds_of_the_added_Cr": "O at 1.73, O at 1.85, O at 1.87, O at 1.98, O at 2.08 Å", "atoms_with_most_spin": [{"atom": "Cr105", "spin": 1.96}], "other_minima": [{"uncorrected_energy_over_this_in_hse06_ev": 0.06, "unpaired_electrons": 2}], "unpaired_electrons_tried_in_either_method": [0, 2], "starts": {"HSE06": 2, "r²SCAN": 12}, "largest_force_ev_per_angstrom": 0.004, "relaxed_positions_of_atoms_that_moved_over_0.15_angstrom": {"O2": [3.9, 6.7, 1.2], "O4": [5.52, 7.55, 10.81], "O7": [6.79, 5.35, 5.0], "O8": [5.06, 10.68, 9.7], "O11": [3.22, 5.66, 9.95], "O12": [2.24, 10.67, 6.04], "O13": [8.16, -0.44, 6.21], "O14": [6.2, -0.04, 3.82], "O16": [-0.02, 3.6, 5.38], "O18": [3.59, 8.24, 5.52], "O29": [6.67, 1.03, 12.09], "O30": [5.27, 7.97, 3.49], "O33": [-0.5, 9.04, 4.5], "O36": [4.72, 10.49, 6.54], "O42": [0.22, 5.64, 7.95], "O43": [2.13, 10.98, 8.8], "O47": [6.66, 7.82, 6.28], "O50": [1.39, 8.36, 7.37], "O52": [2.93, 2.19, 5.98], "O55": [7.93, 9.42, 9.63], "O56": [3.49, 0.37, 3.21], "O57": [7.78, 2.97, 3.13], "O59": [1.01, 6.45, 4.61], "O60": [3.81, 8.23, 8.23], "O61": [9.44, 5.42, 5.87], "Y66": [7.75, 1.25, 4.76], "Y69": [4.98, 6.36, 5.84], "Y70": [6.28, 11.38, 8.04], "Y71": [11.24, 6.75, 6.0], "Y74": [4.41, 0.68, 5.13], "Y87": [9.6, 3.96, 4.16], "Y90": [3.15, 7.23, 3.22], "Y93": [5.95, 7.8, 1.4], "Y95": [2.29, 6.44, 8.14], "Y99": [3.97, 8.94, 10.37], "Y101": [6.02, 9.49, 4.92], "Cr105": [3.17, 9.29, 6.84]}}, {"charge": "0", "unpaired_electrons": 3, "carriers": "on or beside the defect", "lowest_of_the_charges_tried_at_fermi_levels": "above 1.62 eV and below 4.05 eV", "formation_energy_in_r2scan_ev": 4.17, "bonds_of_the_added_Cr": "O at 1.95, O at 1.97, O at 2.07, O at 2.11, O at 2.17, O at 2.23 Å", "atoms_with_most_spin": [{"atom": "Cr105", "spin": 2.88}], "unpaired_electrons_tried_in_either_method": [1, 3], "starts": {"HSE06": 2, "r²SCAN": 14}, "largest_force_ev_per_angstrom": 0.008, "relaxed_positions_of_atoms_that_moved_over_0.15_angstrom": {"O2": [3.95, 6.7, 1.19], "O4": [5.61, 7.63, 10.69], "O8": [5.2, 10.64, 9.58], "O12": [2.21, 10.84, 6.01], "O18": [3.67, 8.36, 5.38], "O32": [0.96, 6.11, 1.72], "O36": [4.74, 10.67, 6.53], "O43": [2.54, 10.51, 8.74], "O50": [1.42, 8.29, 7.41], "O60": [4.01, 7.76, 8.15], "Y99": [3.98, 8.92, 10.12], "Y101": [5.99, 9.58, 4.93], "Cr105": [3.14, 9.43, 6.96]}}, {"charge": "−1", "unpaired_electrons": 4, "carriers": "on or beside the defect", "lowest_of_the_charges_tried_at_fermi_levels": "above 4.05 eV", "formation_energy_in_r2scan_ev": 7.8, "correction_included_in_hse06_ev": 0.14, "bonds_of_the_added_Cr": "O at 2.02, O at 2.03, O at 2.20, O at 2.24, O at 2.34 Å", "atoms_with_most_spin": [{"atom": "Cr105", "spin": 3.72}], "unpaired_electrons_tried_in_either_method": [0, 2, 4], "starts": {"HSE06": 1, "r²SCAN": 14}, "largest_force_ev_per_angstrom": 0.032, "relaxed_positions_of_atoms_that_moved_over_0.15_angstrom": {"O2": [3.93, 6.69, 1.16], "O4": [5.64, 7.64, 10.6], "O6": [0.6, 0.42, 5.35], "O8": [5.26, 10.59, 9.43], "O12": [2.5, 10.94, 5.94], "O13": [8.74, -0.08, 6.44], "O14": [6.4, 0.17, 3.45], "O17": [0.19, -0.55, 7.89], "O18": [3.8, 8.42, 5.3], "O30": [5.36, 8.34, 3.12], "O32": [0.92, 6.11, 1.72], "O34": [5.79, 2.71, 5.43], "O36": [5.43, 11.37, 6.04], "O43": [2.53, 10.52, 8.74], "O44": [5.09, 9.83, 0.42], "O50": [1.25, 8.08, 7.59], "O57": [7.8, 3.27, 3.06], "O60": [3.97, 7.62, 8.15], "Y66": [7.77, 1.21, 4.89], "Y68": [1.77, 0.8, 7.23], "Y69": [4.8, 6.56, 6.14], "Y70": [6.51, 11.58, 7.94], "Y74": [4.5, 0.92, 4.88], "Y82": [8.65, 1.7, 1.64], "Y93": [5.99, 7.84, 1.14], "Y99": [3.98, 8.91, 10.05], "Y101": [5.93, 9.57, 4.78], "Cr105": [3.13, 9.33, 6.98]}}]}